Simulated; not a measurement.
{"formula": "LaY2Cu3", "space_group": "P4/mmm", "property": "electric field gradients and quadrupole couplings", "method": {"name": "r²SCAN", "program": "dft", "known_error": "In our tests on 74 crystals, 83 quadrupole couplings of various elements lay typically 10% from the measured ones, and within 25% four times in five, though small ones can be far off."}, "caution": "Some of these results are doubtful; see the notes after them.", "values": {"sites": null}, "structure": {"cell": {"a": 3.514, "c": 10.613}, "sites": [["La", "1a", 0, 0, 0], ["Y", "2g", 0, 0, 0.3387], ["Cu", "1d", 0.5, 0.5, 0.5], ["Cu", "2h", 0.5, 0.5, 0.188]], "relaxed_in": "r²SCAN", "starting_structure": "a calculated one from the Alexandria database"}, "ground_state": {"method": "r²SCAN", "program": "dft", "energy_above_hull_meV_per_atom": 35, "magnetic_order": "none"}, "notes_on_the_results": {"notes": ["The gradients are for atoms at rest. Vzz is the tensor's principal value of largest size, in 10²¹ V/m², and η its asymmetry. C_Q is the size of eQVzz/h, for ⁶³Cu, which has spin 3/2 and Q = −220 mb (Stone, IAEA, INDC(NDS)-0833, 2021). A site's number counts its element's sites in the structure's order. None is given as a value, since a gradient at Cu didn't settle.", "The gradient at Cu1 didn't settle, since its Vzz of about −0.24 changes by 0.10 on a coarser mesh of k-points.", "The gradient at Cu2 didn't settle, since its Vzz of about +0.10 changes by 0.08 on a coarser mesh of k-points.", "Vzz at other sites: La −8.56, Y +1.93.", "At another element's site that isn't called unsure, a coarser mesh of k-points may change the gradient by up to a quarter, or by 0.04 × 10²¹ V/m² where it is small."]}, "run_times": {"this_property": ["r²SCAN single point with electric field gradients (6 atoms, 3,240 k-points): 16 s on 16 vCPUs (AMD EPYC).", "r²SCAN single point with electric field gradients (6 atoms, 1,352 k-points): 24 s on 4 vCPUs (AMD EPYC).", "Together these used 5.9 vCPU-minutes."]}}